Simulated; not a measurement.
{"formula": "C4H17N2O12P3Zn2", "space_group": "Pc", "property": "orbital make-up of the electronic states", "method": {"name": "r²SCAN+rVV10, with Löwdin's projections of the states", "program": "our DFT code", "known_error": "In our tests on 61 crystals, our DFT code and VASP agreed within 0.05 eV on a centre and 1 point on a share nine times in ten, but another choice of orbitals often changes a share by 10 to 60% of itself, and typically moves a centre by 0.1 eV, or by 0.3 for an early metal's d and 0.7 for a metal's p."}, "notes": ["Our DFT code projects the states on free atoms' orbitals, made orthogonal by Löwdin's method, and our own script averages over energy, so counts and shares are approximate.", "A shell's centre is the mean energy of the middle 80% of its filled states, over all its element's atoms, and its marks are the means around their 10% and 90% points. Its count includes its share of the bonds, so a formally empty shell has one too.", "What a shell has below the lowest energy that is counted, as in the 2s bands of N, O and F, is left out, so its count can be short.", "In our tests against measurement (in arXiv:1505.05245 and arXiv:2007.11150), r²SCAN put the d states of Zn and Cd 1.6 to 3.2 eV too high.", "Energies are from the valence-band top, and states are counted down to −12 eV, or −17 for Zn 3d. A shell may have gaps between its marks, so its centre is a mean and needn't be a level. Weight in a distant band can pull a mark far out, and the centre too.", "The shares of the highest filled and the lowest empty state are means over any states that are degenerate with them. Those within 0.3 eV can differ, since a flatter band nearby can outweigh that state.", "The remaining notes are on the crystal's structure and ground state.", "The gap in r²SCAN+rVV10 is typically 20 to 30% too narrow, by our tests."], "caution": "Some of these results are doubtful; see the notes after them.", "values": {"filled_shells": {"N 2p": {"electrons_per_atom": 3.7, "centre_eV": -6.92, "lower_mark_eV": -9.7, "upper_mark_eV": -3.5}, "H 1s": {"electrons_per_atom": 0.6, "centre_eV": -5.71, "lower_mark_eV": -9.9, "upper_mark_eV": -2.7}, "Zn 3d": {"electrons_per_atom": 9.9, "centre_eV": -3.78, "lower_mark_eV": -5.5, "upper_mark_eV": -1.6}, "C 2p": {"electrons_per_atom": 3.0, "centre_eV": -4.62, "lower_mark_eV": -8.1, "upper_mark_eV": -2.6}, "P 3p": {"electrons_per_atom": 1.1, "centre_eV": -5.15, "lower_mark_eV": -7.5, "upper_mark_eV": -2.4}, "O 2p": {"electrons_per_atom": 5.1, "centre_eV": -2.98, "lower_mark_eV": -7.0, "upper_mark_eV": -0.5}}, "shares_within_0.3_eV_of_the_valence_band_top_percent": {"O 2p": 89, "Zn 3d": 8, "N 2p": 1, "the rest": 1}, "shares_within_0.3_eV_of_the_conduction_band_bottom_percent": {"H 1s": 17, "O 2p": 6, "C 2p": 3, "N 2p": 1, "P 3p": 1, "the rest": 72}, "shares_of_the_highest_filled_state_percent": {"O 2p": 91, "Zn 3d": 7, "the rest": 1}, "shares_of_the_lowest_empty_state_percent": {"H 1s": 17, "O 2p": 5, "C 2p": 4, "N 2p": 1, "the rest": 73}}, "structure": {"cell": {"a": 11.808, "b": 5.034, "c": 15.522, "beta": 129.05}, "sites": [["N", "2a", -0.0049, 0.0183, -0.0005], ["N", "2a", 0.4987, 0.2514, 0.6627], ["H", "2a", 0.0285, 0.0422, 0.576], ["H", "2a", 0.0109, 0.297, 0.2694], ["H", "2a", 0.0809, 0.0153, 0.9157], ["H", "2a", 0.1963, 0.3554, 0.5671], ["H", "2a", 0.1644, 0.2431, 0.0267], ["H", "2a", 0.2927, 0.0987, 0.6653], ["H", "2a", 0.3053, 0.2853, 0.2864], ["H", "2a", 0.3214, 0.2793, 0.4924], ["H", "2a", 0.3731, -0.0453, 0.5476], ["H", "2a", 0.4958, 0.4397, 0.6887], ["H", "2a", 0.5347, 0.1179, 0.7258], ["H", "2a", 0.5743, 0.2545, 0.6499], ["H", "2a", 0.6797, 0.2244, 0.2823], ["H", "2a", 0.8101, 0.2272, 0.9542], ["H", "2a", 0.9738, 0.4176, 0.0264], ["H", "2a", 0.9256, 0.1258, 0.4431], ["H", "2a", 0.8781, 0.3265, 0.8839], ["Zn", "2a", 0.4789, 0.1799, 0.9263], ["Zn", "2a", 0.8366, 0.208, 0.6241], ["C", "2a", 0.1224, 0.0415, 0.0009], ["C", "2a", 0.2418, 0.1567, 0.5798], ["C", "2a", 0.3551, 0.1556, 0.5625], ["C", "2a", 0.9078, 0.2669, 0.9633], ["P", "2a", 0.1573, 0.4295, 0.7745], ["P", "2a", 0.5756, 0.3159, 0.3728], ["P", "2a", 0.7423, 0.2845, 0.1784], ["O", "2a", 0.0341, 0.269, 0.6753], ["O", "2a", 0.0979, 0.4106, 0.3258], ["O", "2a", 0.2055, 0.3672, 0.2262], ["O", "2a", 0.2834, 0.269, 0.8686], ["O", "2a", 0.4598, 0.1859, 0.3774], ["O", "2a", 0.543, 0.2435, 0.2625], ["O", "2a", 0.5649, 0.3814, 0.877], ["O", "2a", 0.5922, 0.1753, 0.0855], ["O", "2a", 0.7284, 0.2112, 0.4675], ["O", "2a", 0.751, 0.4126, 0.6748], ["O", "2a", 0.7747, 0.2086, 0.2906], ["O", "2a", 0.863, 0.1541, 0.1817]], "relaxed_in": "r²SCAN+rVV10", "starting_structure": "a measured one from the Crystallography Open Database"}, "ground_state": {"method": "r²SCAN+rVV10", "program": "our DFT code", "energy_above_hull_meV_per_atom": 43, "magnetic_order": "none"}, "notes_on_the_results": {"notes": ["The rest of the states lies in shells that aren't named, such as most elements' outer s, or in no orbital, as between the atoms. At the conduction-band bottom it is so large that the named shells are a poor description. Most metals' empty p shells aren't projected on, so their neighbours' counts and shares take in part of that weight."]}, "run_times": {"this_property": ["Our DFT code, r²SCAN+rVV10 single point with density of states (80 atoms, 45 k-points, 275-point k-mesh for the density of states): 4.4 min on 16 vCPUs (AMD EPYC)."]}}